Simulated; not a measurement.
{"formula": "IrTe2", "space_group": "P-3m1", "property": "phonon-limited electrical resistivity", "method": {"name": "Harmonic phonons and their coupling to the electrons by linear response in PBEsol, with spin–orbit coupling, and then the Boltzmann equation, whose result our own script scales to the converged plasma energy", "program": "dft", "known_error": "In our tests on 16 heavy metals it gave 0.6 to 1.3 times the measured resistivities, and typically 0.85 times."}, "notes": ["The mesh of phonons stands for a supercell 12 Å wide. The electrons' smearing of 0.4 eV, with which the phonons were calculated, can hide a weak charge-density wave. For the sums over the Fermi surface, the phonons and their coupling were interpolated onto a much denser mesh.", "The resistivity that is given without an axis is the inverse of the conductivity's mean over directions, the mean free path is a mean too, and the plasma energy a root mean square.", "In our tests on 19 superconductors, which were without spin–orbit coupling, λ in PBEsol missed the value inferred from experiment by a factor of 1.4 on average.", "It's in PBEsol since we don't run r²SCAN's linear response with spin–orbit coupling.", "The remaining notes are on the crystal's structure and ground state.", "A real form can lie above another if it is made at high pressure or temperature. DFT can also misrank two forms, as r²SCAN puts rutile above anatase, and hcp Co above bcc."], "caution": "Some of these results are doubtful; see the notes after them.", "values": {"resistivity_300K_microohm_cm": 38, "resistivity_by_axis_300K_microohm_cm": {"a": 31, "c": 62}, "resistivity_rise_300K_percent_per_K": 0.35, "resistivity_77K_microohm_cm": 7.3, "resistivity_of_8nm_wire_along_best_of_three_axes_300K_microohm_cm": 47, "current_weighted_mean_free_path_300K_nm": 4.4, "drude_lifetime_300K_fs": 6.3, "electronic_thermal_conductivity_by_wiedemann_franz_300K_W_per_m_K": 20, "plasma_energy_eV": 4.6, "plasma_energy_by_axis_eV": {"a": 5.0, "c": 3.6}, "root_mean_square_fermi_speed_1e6_m_per_s": 0.56, "states_of_both_spins_at_fermi_level_per_eV_per_atom": 0.6, "electron_phonon_coupling_lambda": 0.69, "transport_electron_phonon_coupling": 0.68, "phonon_energy_below_which_half_of_the_transport_coupling_lies_meV": 11, "phonon_energy_below_which_half_of_the_resistivity_at_77K_lies_meV": 9.5}, "measured": ["Measured: plasma energy 4.84 eV (single crystal, in the basal plane, 300 K, reflectance).", "Measured on IrTe2 (C2/m): resistivity 120 μΩ cm (polycrystal, 300 K, PPMS resistivity)."], "structure": {"cell": {"a": 3.942, "c": 5.427}, "sites": [["Ir", "1a", 0, 0, 0], ["Te", "2d", "1/3", "2/3", 0.2519]], "relaxed_in": "r²SCAN+rVV10", "starting_structure": "a calculated one from the Materials Project"}, "ground_state": {"method": "r²SCAN+rVV10", "program": "dft", "energy_above_hull_meV_per_atom": 37, "magnetic_order": "none"}, "notes_on_the_results": {"notes": ["The values aren't for the structure given, but for the one to which it relaxes again in PBEsol without dispersion forces or spin–orbit coupling, where its volume is 2.1% smaller.", "The density of states is averaged over much less than 0.1 eV, and a mean over that range differs from it.", "In μΩ cm, the resistivity is 1207 times the transport coupling, λ_tr, over the square of the plasma energy in eV, times 0.98 for how fully 300 K excites the phonons, and times 0.97 for the rest: the current favours the states that scatter least, and the bands change within kT of the Fermi level. The rise with temperature and the value at 77 K are by Ziman's formula, which at 77 K lay 10 to 80% above the full Boltzmann equation in our tests.", "The wire is a square one along a, the best of three directions at right angles, whose walls scatter every electron diffusely. Wires in other directions may differ: in our two tests on cubic metals, they gave up to 7% more in NiAl, and about twice as much in ReO₃.", "The mean free path isn't scaled to the converged plasma energy, and its convergence with the mesh for the Fermi surface wasn't checked. With an eighth of the points on the mesh for the Fermi surface, the resistivity comes out within 1%, and the wire's differs by under 1%. The full mesh's density of states is within 3% of the converged one. The phonons' own mesh wasn't refined. At q = (0.5, 0, 0) and q = (0.5, 0, 0.5) in the reciprocal axes of the cell that is given, where a distortion would double the primitive cell, the phonons are merely interpolated, so an instability there could be missed.", "The remaining notes are on the crystal's structure and ground state.", "The crystal lies 37 meV per atom above another structure of this formula, one from the Materials Project in space group C2/m."]}, "run_times": {"this_property": ["PBEsol single point (3 atoms, 144 k-points): 5 s on 4 vCPUs (Intel Xeon).", "PBEsol relaxation (3 atoms, 700 k-points, 7 steps): 18 s on 4 vCPUs (Intel Xeon).", "PBEsol relaxation (3 atoms, 3,757 k-points, 5 steps): 7 s on 16 vCPUs (AMD EPYC).", "PBEsol+SOC DFPT electron–phonon coupling with its ground state, Boltzmann resistivity and Eliashberg equations (3 atoms, 486 k-points, 18-point q-mesh, 9,216-point fine k- and q-mesh): 28 min on 60 vCPUs (Intel Xeon).", "Together these used 28 vCPU-hours."]}}